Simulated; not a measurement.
{"formula": "Cu2HgSiTe3Se", "space_group": "Cm", "property": "point defect", "of": {"defect": "Li on Hg's site"}, "method": {"name": "HSE06 supercell at one k-point, with the atoms held where r²SCAN+rVV10 left them after a search in PBEsol, and corrected for its size", "program": "VASP 6.6.1, with our DFT code for the band gap and the permittivities, and pydefect 0.10.1 for the correction", "known_error": "Only two deep acceptors' levels were checked, which were 0.06 and 0.13 eV deeper than measured."}, "notes": ["Charges from +1 to −1 were calculated, in a supercell of 48 atoms whose images lie 11.1 Å apart. There, at one mean-value k-point, away from Γ, VASP relaxed eight defect structures with PBEsol, and then, with r²SCAN+rVV10, the best at each charge that the defect held. A relaxation stops, often at its first step in the second functional, once it is predicted to gain under 4 meV more in the first or 8 meV in the second, and that gain is counted. One that runs out of steps may have up to 50 meV left. The size correction (after Kumagai and Oba) uses a static permittivity of 12.6 to 16.6 by axis, from our DFT code's perturbation theory with r²SCAN. That functional gives this crystal a direct gap of only 0.27 eV, so the permittivity is a rough one, from a coarse k-mesh that avoids the points of high symmetry.", "Only the nearest neighbours are listed, so longer bonds may be left out.", "A shallow level's depth isn't the hybrid's own, since the model takes its mass and permittivity from the study in r²SCAN.", "The remaining notes are on the crystal's structure and ground state.", "r²SCAN+rVV10 puts Cu's and Ag's filled d levels too high, so such a compound's gap is typically 0.6 to 1.1 eV too narrow, and can close.", "With spin–orbit coupling a gap in r²SCAN+rVV10 is usually too narrow, so it needn't be nearer the real one than the gap without."], "caution": "Some of these results are doubtful; see the notes after them.", "structure": {"cell": {"a": 8.51, "b": 8.543, "c": 7.121, "beta": 126.05}, "sites": [["Cu", "4b", 0, 0.2365, 0], ["Hg", "2a", 0.5011, 0, 0.4891], ["Si", "2a", 0.0069, 0, 0.4757], ["Te", "2a", 0.6368, 0, 0.2091], ["Te", "4b", 0.1328, 0.2275, 0.7585], ["Se", "2a", 0.0989, 0, 0.2275]], "relaxed_in": "r²SCAN+rVV10", "starting_structure": "a calculated one from the Open Quantum Materials Database"}, "values": {"host_band_gap_eV": 0.7, "stable_charges": [0, -1], "transition_levels": [{"charges": "0/-1", "above_valence_band_eV": 0.02, "below_conduction_band_eV": 0.68, "kind": "shallow acceptor"}]}, "ground_state": {"method": "r²SCAN+rVV10", "program": "our DFT code", "energy_above_hull_meV_per_atom": 23, "magnetic_order": "none"}, "notes_on_the_results": {"notes": ["VASP then ran HSE06 on two of the defect's structures and on the perfect cell, with the atoms held. Those are the states that were stable in r²SCAN or might become so, and the hybrid hasn't tested any other charge. The valence-band top is the perfect cell's highest level, moved by r²SCAN's step from its k-point to the true top, and the gap of 0.7 eV is HSE06's by our DFT code. Spin–orbit coupling is left out, and may narrow that gap by up to a few tenths of an eV.", "As the Fermi level rises through the gap, the defect's charge goes from 0 to −1. (0/−1) is shallow: no deeper state of its hole was found, and a hydrogen-like model with a calculated band mass of 0.34 free-electron masses binds it by roughly 0.021 eV. No positive state was found to be stable in the gap.", "Counting from the valence-band top, the study from r²SCAN+rVV10's energies, in the same gap, has (0/−1) shallow, about 0.021 eV from the valence-band top by a hydrogen-like model.", "At a charge of −1, it has 1 Se at 2.55 Å and 3 Te at 2.74 to 2.80 Å, where Hg had 1 Se at 2.77 Å and 3 Te at 2.80 to 2.83 Å, and lies 0.3 Å off the site.", "In HSE06 some of the charge is in a band at a charge of 0, so that state is left out.", "These further numbers aren't settled. A state at a charge of 0 isn't counted, since some of the charge is in a band. If it is counted, then by HSE06's own states, at 0 and −1, (0/−1) lies 0.01 eV above the valence-band top. The energy of so spread a hole depends on the cell. At its one k-point, the perfect crystal's highest filled level lies 0.21 eV below the valence-band top, and the hole gains up to 0.10 eV by exchange with itself."]}, "run_times": {"this_property": ["Our DFT code, r²SCAN single point, 2 runs (8 atoms): 12 s (48 k-points) and 28 s (200 k-points) on 4 vCPUs (AMD EPYC).", "Our DFT code, r²SCAN single point with band energies (8 atoms, 5×5×5 k-mesh, bands at 172 k-points): 15 s on 16 vCPUs (AMD EPYC).", "Our DFT code, r²SCAN single point with band energies, 3 runs (8 atoms): from 11 s (100 k-points, bands at 4 k-points) to 20 s (5×5×5 k-mesh, bands at 5 k-points) on 4 vCPUs, summing to 51 s.", "Our DFT code, HSE06 single point with band energies, 2 runs (8 atoms, 75 k-points): 2.1 min (bands at 2 k-points) and 2.1 min (bands at 5 k-points) on 16 vCPUs (AMD EPYC).", "Our DFT code, HSE06 single point (8 atoms, 75 k-points): 81 s on 16 vCPUs (AMD EPYC).", "Our DFT code, r²SCAN DFPT permittivity and Born charges with their ground state (8 atoms, 45 k-points): 13 min on 4 vCPUs (Intel Xeon 6975P-C).", "Our DFT code, r²SCAN DFPT Γ-point phonons with their ground state (8 atoms, 45 k-points): 39 min on 4 vCPUs (AMD EPYC 9R45).", "pydefect, finite-size charge corrections, 8 runs: 2 to 3 s each on 4 vCPUs, summing to 20 s.", "Its runs, timed or not, include those on the perfect crystal, and the semilocal search for the defect's structures."]}}